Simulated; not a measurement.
{"formula": "Ga7AlAs8", "space_group": "F-43m", "property": "point defect", "of": {"defect": "interstitial H"}, "method": {"name": "r²SCAN supercell at one k-point, searched from several starting structures in PBEsol, corrected for its size, and set against HSE06's band edges, with the energies of the states that are stable or nearly so from a larger supercell of 128 atoms", "program": "VASP 6.6.1, with our DFT code for the band edges and the permittivity, and pydefect 0.10.1 for the correction", "known_error": "Hydrogen's levels were 0.07 eV from measured ones on average in eight semiconductors; formation energies were 0.5 eV off for Schottky and Frenkel pairs, nearly all in halides, and a like calculation of neutral oxygen vacancies was 0.8 eV off; those tests had no larger supercell."}, "notes": ["H₂ is taken as no richer than at 1000 K and 1 bar, and all else is at 0 K.", "Only its likeliest places were calculated, so a lower one may have been missed. Only the nearest neighbours are listed, so longer bonds may be left out."], "structure": {"cell": {"a": 11.337}, "sites": [["Ga", "4a", 0, 0, 0], ["Ga", "24g", 0.0002, 0.25, 0.25], ["Al", "4b", 0.5, 0.5, 0.5], ["As", "16e", 0.3751, 0.3751, 0.3751], ["As", "16e", 0.875, 0.875, 0.875]], "relaxed_in": "r²SCAN", "starting_structure": "an ordered model of a disordered alloy, made by putting other elements into a structure from the Materials Project or the Crystallography Open Database and relaxing it with the learned potential PET-OMat"}, "values": {"host_band_gap_eV": 1.46, "stable_charges": [1, -1], "transition_levels": [{"charges": "+1/-1", "above_valence_band_eV": 0.79, "below_conduction_band_eV": 0.68}], "formation_energy_with_fermi_level_at_valence_band_top_eV": {"+1": 1.43, "0": 2.8, "-1": 3.0}, "formation_energy_with_fermi_level_in_mid_gap_eV": 2.16, "growth_for_these_energies": {"favours_the_defect": "most", "chemical_potentials_from_elements_at_0_K_eV": {"H": -0.71}, "in_equilibrium_with": ["H₂ gas at 1000 K and 1 bar"]}}, "ground_state": {"method": "r²SCAN", "program": "our DFT code", "energy_above_hull_meV_per_atom": 1, "magnetic_order": "none"}, "notes_on_the_results": {"notes": ["Charges from +1 to −1 were calculated, in a supercell of 64 atoms whose images lie 11.3 Å apart. There, at one mean-value k-point, away from Γ, VASP relaxed 20 defect structures with PBEsol, and then, with r²SCAN, the best at each charge that the defect held. A relaxation stops, often at its first step in the second functional, once it is predicted to gain under 4 meV more in the first or 8 meV in the second, and that gain is counted. One that runs out of steps may have up to 50 meV left. The size correction (after Kumagai and Oba) uses a static permittivity of 13.1.", "Aligned by the mean electrostatic potential, HSE06's valence-band top lies 0.17 eV below r²SCAN's, and its conduction-band bottom 0.23 eV above r²SCAN's, whose gap is 1.06 eV with the supercell's settings. Unless it is said below, a deep level stays put while those edges move, so its depth changes by that edge's shift.", "With r²SCAN, VASP also relaxed the states that are stable or nearly so in a larger supercell, of 128 atoms whose images lie 16.0 Å apart, and corrected them likewise. That changed their energies by +0.04 eV at +1, +0.14 eV at 0 and +0.11 eV at −1. The results include those changes, while the structures and any other state's energy are the first cell's. Counting from the valence-band top, the first cell alone gave (+1/−1) at 0.75 eV.", "The level (+1/−1) takes more than one electron at once (negative U), and there the charge 0 lies 0.59 eV higher.", "At a charge of +1, it has 1 As at 1.51 Å. At a charge of −1, it has 1 Al at 1.65 Å.", "The remaining notes are on the crystal's structure and ground state.", "At its size, the gap in r²SCAN is typically 20 to 40% too narrow, by our tests, and can be under half the real one."]}, "run_times": {"this_property": ["Our DFT code, r²SCAN single point (16 atoms, 3×3×3 k-mesh): 10 s on 4 vCPUs (AMD EPYC).", "Our DFT code, HSE06 single point (16 atoms, 4×4×4 k-mesh): 46 s on 16 vCPUs (AMD EPYC).", "Our DFT code, r²SCAN single point with band energies (16 atoms, 4×4×4 k-mesh, bands at 4 k-points): 15 s on 4 vCPUs (AMD EPYC).", "Our DFT code, r²SCAN DFPT Γ-point phonons, permittivity and Born charges with their ground state (16 atoms, 4×4×4 k-mesh, 7×7×7 k-mesh for the density and further k-points of its own for the field's response): 89 s on 16 vCPUs (AMD EPYC).", "pydefect, finite-size charge corrections, 22 runs: 2 to 3 s each on 4 vCPUs, summing to 48 s.", "Its runs, timed or not, include those on the perfect crystal, and any on an element, but not those behind its hull of competing phases."]}}